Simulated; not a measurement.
{"formula": "CaNi2Zn3", "space_group": "P6/mmm", "property": "relaxed structure and formation energy", "method": {"name": "r²SCAN", "program": "dft", "known_error": "On alloys and other crystals with few anions or none in our tests, it missed measured formation enthalpies by 0.05 eV per atom and volumes by 1.5% on average. Its competing phases and elements may have used one too. Put on one zero, their energies agreed within 0.13 meV per atom in nine of ten, but about one magnetic run in fifty ended in another state."}, "notes": ["A learned potential took the relaxation's first steps, and DFT finished it. No distortion of lower symmetry was looked for, except any that an order of spins or orbitals brings, so the crystal may be unstable against one.", "The hull is built from a list of measured and predicted phases of these elements, in the same method. Most of those were relaxed by a learned potential and then loosely by DFT, which in a few left the potential's cell as it was.", "In our tests the cohesive energies of 22 transition metals missed by 0.4 eV per atom on average, and a compound carries its elements' errors in proportion.", "The states at the Fermi level are averaged over about 0.1 eV.", "A label such as Ca1 counts that element's sites, in the structure's order.", "The formation energy is relative to fcc Ca, ferromagnetic fcc Ni and hcp Zn.", "Our list of phases has no other structure of this formula, so none was compared."], "values": {"formation_energy_eV_per_atom": -0.311, "energy_above_hull_meV_per_atom": 0, "cohesive_energy_eV_per_atom": 2.94, "band_gap_eV": 0.0, "states_at_fermi_level_per_eV_per_atom": 0.5, "unenhanced_sommerfeld_coefficient_mJ_per_K2_per_mol_of_atoms": 1.19, "density_g_per_cm3": 6.37, "volume_Å3_per_atom": 15.37, "magnetic_order": "none", "dimensions_of_bonding": 3, "is_polar": false, "nearest_neighbours_Å": {"Ni–Zn": 2.46, "Ca–Ni": 2.8}, "neighbours": {"Ca1": "6 Ni at 2.80 Å and 12 Zn at 3.28 Å", "Ca2": "6 Ni at 3.09 Å and 12 Zn (6 at 3.17 and 6 at 3.27 Å)", "Ni": "6 Zn (2 at 2.46 and 4 at 2.47 Å), 2 Ni at 2.80 Å and 3 Ca (1 at 2.80 and 2 at 3.09 Å)", "Zn1": "4 Ni at 2.46 Å, 4 Zn at 2.75 Å and 4 Ca at 3.27 Å", "Zn2": "4 Ni at 2.47 Å, 4 Zn (2 at 2.59 and 2 at 2.75 Å) and 4 Ca (2 at 3.17 and 2 at 3.28 Å)"}, "lowest_mixture_of_other_formulas": [{"formula": "CaZn2", "space_group": "Imma", "share_of_atoms": 0.333, "formation_energy_eV_per_atom": -0.318, "structure_is_from": "the Materials Project"}, {"formula": "NiZn", "space_group": "P4/mmm", "share_of_atoms": 0.333, "formation_energy_eV_per_atom": -0.254, "structure_is_from": "the Materials Project"}, {"formula": "CaNi3Zn2", "space_group": "P6/mmm", "share_of_atoms": 0.333, "formation_energy_eV_per_atom": -0.251, "structure_is_from": "OQMD"}], "energy_above_that_mixture_meV_per_atom": -37}, "structure": {"cell": {"a": 8.886, "c": 4.047}, "sites": [["Ca", "1a", 0, 0, 0], ["Ca", "2d", "1/3", "2/3", 0.5], ["Ni", "6l", 0.1817, 0.3634, 0], ["Zn", "3f", 0.5, 0, 0], ["Zn", "6k", 0.2912, 0, 0.5]], "relaxed_in": "r²SCAN", "before_relaxation": {"source": "a calculated one from the Materials Project", "space_group": "P6/mmm", "cell": {"a": 8.927, "c": 4.026}, "sites": [["Ca", "1a", 0, 0, 0], ["Ca", "2d", "1/3", "2/3", 0.5], ["Ni", "6l", 0.1816, 0.3632, 0], ["Zn", "3f", 0.5, 0, 0], ["Zn", "6k", 0.292, 0, 0.5]]}}, "notes_on_the_results": {"notes": ["The relaxed crystal is itself among the listed phases, one from the Materials Project, and the Materials Project or the COD lists a sample in its space group.", "No lower state came from starting with parallel or opposed spins."]}, "run_times": {"relaxation_and_ground_state": ["r²SCAN single point, 8 runs (18 atoms): from 11 s (144 k-points, light settings) to 44 s (144 k-points, spin-polarised, light settings) on 4 vCPUs (AMD EPYC), summing to 3.3 min.", "r²SCAN single point, 4 runs (spin-polarised, light settings): from 15 s (18 atoms, 144 k-points) to 28 s (36 atoms, 72 k-points) on 16 vCPUs (AMD EPYC), summing to 80 s.", "r²SCAN relaxation, 2 runs (18 atoms): 14 s (225 k-points, 6 steps) and 14 s (432 k-points, 5 steps) on 16 vCPUs (AMD EPYC).", "r²SCAN single point with band energies (18 atoms, 250 k-points, bands at 98 k-points): 17 s on 16 vCPUs (AMD EPYC).", "Together these used 47 vCPU-minutes."]}}